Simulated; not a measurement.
{"formula": "SrCu2O2", "space_group": "I4_1/amd", "property": "point defect", "of": {"defect": "O vacancy"}, "method": {"name": "DD-RSH-CAM supercell at one k-point, with the atoms held where r²SCAN left them after a search in PBEsol, and corrected for its size", "program": "VASP 6.6.1, with our DFT code for the band gap and the permittivities, and pydefect 0.10.1 for the correction", "known_error": "Seven anion vacancies' levels were 0.2 eV from measured ones on average."}, "notes": ["Charges from +2 to −4 were calculated, in a supercell of 50 atoms whose images lie 9.8 Å apart. There, at one mean-value k-point, away from Γ, VASP relaxed 18 defect structures with PBEsol, and then, with r²SCAN, the best at each charge that the defect held. A relaxation stops, often at its first step in the second functional, once it is predicted to gain under 4 meV more in the first or 8 meV in the second, and that gain is counted. One that runs out of steps may have up to 50 meV left. The size correction (after Kumagai and Oba) uses a static permittivity of 8.8 to 15.9 by axis.", "A charge more negative than −2 would be unusual for this defect, and isn't counted.", "The remaining notes are on the crystal's structure and ground state.", "r²SCAN binds monovalent Cu in oxides too weakly against divalent Cu and the metal, by about 0.1 eV for each Cu atom in our test against measurement. So it makes Cu₂O unstable against CuO and Cu, though the real one is stable.", "r²SCAN puts Cu's and Ag's filled d levels too high, so such a compound's gap is typically 0.8 to 1.5 eV too narrow, and can close."], "caution": "Some of these results are doubtful; see the notes after them.", "structure": {"origin_choice": 2, "cell": {"a": 5.459, "c": 9.795}, "sites": [["Sr", "4a", 0, 0.75, 0.125], ["Cu", "8d", 0, 0, 0.5], ["O", "8e", 0, 0.25, 0.1251]], "relaxed_in": "r²SCAN", "starting_structure": "a calculated one from the Materials Project"}, "values": {"host_band_gap_eV": 4.19, "stable_charges": [2, 1, 0, -1, -2], "further_charges_may_be_stable": true, "transition_levels": [{"charges": "+2/+1", "above_valence_band_eV": 0.44, "below_conduction_band_eV": 3.75}, {"charges": "+1/0", "above_valence_band_eV": 1.42, "below_conduction_band_eV": 2.77}, {"charges": "0/-1", "above_valence_band_eV": 3.9, "below_conduction_band_eV": 0.29}, {"charges": "-1/-2", "above_valence_band_eV": 3.97, "below_conduction_band_eV": 0.23}]}, "ground_state": {"method": "r²SCAN", "program": "our DFT code", "energy_above_hull_meV_per_atom": 29, "magnetic_order": "none"}, "notes_on_the_results": {"notes": ["VASP then ran DD-RSH-CAM on seven of the defect's structures and on the perfect cell, with the atoms held. Those are the states that were stable in r²SCAN or might become so, and the hybrid hasn't tested any other charge. The valence-band top is the perfect cell's highest level, moved by r²SCAN's step from its k-point to the true top, and the gap of 4.2 eV is DD-RSH-CAM's by our DFT code. DD-RSH-CAM's share of exact exchange falls from 100% at short range to 18% at long range, which is the inverse of the crystal's electronic permittivity, and is half way between at 0.4 Å. In our tests DD-RSH-CAM gives Cu₂O its measured gap, but makes those of CuCl, CuBr and CuI 0.5 to 0.8 eV too wide.", "As the Fermi level rises through the gap, the defect's charge seems to go from +2 to +1, then 0, then −1, then −2, then −4. (+2/+1) lies 0.44 eV above the valence-band top and 3.75 eV below the conduction-band bottom. (+1/0) lies 1.42 eV above the valence-band top and 2.77 eV below the conduction-band bottom. (0/−1) lies 3.90 eV above the valence-band top and 0.29 eV below the conduction-band bottom. (−1/−2) lies 3.97 eV above the valence-band top and 0.23 eV below the conduction-band bottom. (−2/−4) isn't settled, and came out 4.00 eV above the valence-band top and 0.20 eV below the conduction-band bottom. It takes more than one electron at once, but there the charge −3 lies 0.07 eV higher, so near that a negative U isn't shown.", "Counting from the valence-band top, the study from r²SCAN's energies, in HSE06's gap of 3.2 eV, has (+2/+1) at 0.55 eV; (+1/0) at 0.96 eV; (0/−2) at 3.14 eV. That puts (+2/+1) 2.64 eV, (+1/0) 2.23 eV and (0/−2) 0.05 eV below HSE06's conduction-band bottom.", "At a charge of +2, its 2 nearest Cu (at first 1.83 Å away) move about 0.1 Å outwards. At a charge of +1, with one unpaired electron and 48% of the atoms' spin on one Cu, its 2 nearest Cu (at first 1.83 Å away) move about 0.1 Å inwards. At a charge of 0, its 2 nearest Cu (at first 1.83 Å away) move about 0.3 Å inwards. At a charge of −1, with one unpaired electron and 58% of the atoms' spin on three Cu and one O, its 2 nearest Cu (at first 1.83 Å away) move by up to 0.3 Å inwards. At a charge of −2, its 2 nearest Cu (at first 1.83 Å away) move about 0.3 Å inwards.", "That near the conduction-band bottom, and at so high a charge, (−1/−2) and (−2/−4) may not lie in the gap at all, given the error of the correction for the cell's size. At a charge of −4 the defect has more electrons than its kind usually holds. The extra electrons may be trapped on the host's atoms beside it, and no run shows whether they would be lower if trapped far away.", "The charge −1 is stable by only 0.04 eV, which is within this method's error, so it may not be stable at all."]}, "run_times": {"this_property": ["Our DFT code, r²SCAN DFPT permittivity and Born charges with their ground state (10 atoms, 5×5×5 k-mesh, further k-points of its own for the field's response): 13 s on 16 vCPUs (AMD EPYC).", "Our DFT code, RPA@r²SCAN dielectric matrix at one q-point with its ground state (10 atoms, 4 k-points, 1,310 empty bands, 150 eV screening cutoff): 11 s on 16 vCPUs (AMD EPYC).", "Our DFT code, DD-RSH-CAM single point (10 atoms, 75 k-points): 26 s on 16 vCPUs (AMD EPYC).", "Our DFT code, r²SCAN single point (10 atoms, 75 k-points): 5 s on 4 vCPUs (Intel Xeon Platinum 8488C).", "Our DFT code, HSE06 single point (10 atoms, 75 k-points): 12 s on 16 vCPUs (AMD EPYC).", "Our DFT code, r²SCAN single point with band energies (10 atoms, 147 k-points, bands at 4 k-points): 7 s on 4 vCPUs (AMD EPYC).", "Our DFT code, r²SCAN DFPT Γ-point phonons, permittivity and Born charges with their ground state (10 atoms, 5×5×5 k-mesh, further k-points of its own for the field's response): 24 s on 16 vCPUs (AMD EPYC).", "pydefect, finite-size charge corrections, 26 runs: 2 to 4 s each on 4 vCPUs, summing to 66 s.", "Its runs, timed or not, include those on the perfect crystal, and the semilocal search for the defect's structures."]}}